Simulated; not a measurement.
{"formula": "YbHg3", "space_group": "P6_3/mmc", "property": "electric field gradients and quadrupole couplings", "method": {"name": "r²SCAN", "program": "dft", "known_error": "These runs use's own PAW data, which differ from the ground state's."}, "notes": ["The gradients are for atoms at rest. Vzz is the tensor's principal value of largest size. A coupling is the size of eQVzz/h, for the isotope's tabulated quadrupole moment Q (Stone, IAEA, INDC(NDS)-0833, 2021).", "Spin–orbit coupling is left out, which can move the gradients at and beside Yb and Hg. In our tests it moved some heavy elements' by next to nothing, and Bi's in Bi₂Se₃ by over half.", "We haven't compared a gradient at Hg with measurement, so the known error doesn't cover it.", "The remaining notes are on the crystal's structure and ground state.", "r²SCAN binds trivalent Yb too weakly, by about 0.6 eV for each Yb atom beyond its usual error, and divalent YbCl₂ by 0.4, in our tests against measurement. It also puts Yb's filled 4f levels too high, which narrows the gap of a compound of divalent Yb or closes it."], "caution": "The crystal's structure or ground state is in some doubt; see the notes after the results.", "values": {"sites": {"Yb": {"Vzz_1e21_V_per_m2": null}, "Hg": {"Vzz_1e21_V_per_m2": 10.3, "asymmetry": 0.25, "Vzz_axis": "at right angles to c", "isotope": "201Hg", "quadrupole_coupling_size_MHz": 96.6, "highest_NQR_line_MHz": 48.8}}}, "structure": {"cell": {"a": 6.622, "c": 5.043}, "sites": [["Yb", "2c", "1/3", "2/3", 0.25], ["Hg", "6h", 0.8358, 0.6716, 0.25]], "relaxed_in": "r²SCAN", "starting_structure": "a calculated one from the Materials Project"}, "ground_state": {"method": "r²SCAN", "program": "dft", "energy_above_hull_meV_per_atom": 0, "magnetic_order": "none"}, "notes_on_the_results": {"notes": ["In 10²¹ V/m², Vzz comes out as +1.51 (asymmetry 0.00) at Yb. That isn't given as a value, since the f shell may be partly filled, and this calculation can't be relied on for which of its orbitals are filled.", "The remaining notes are on the crystal's structure and ground state.", "Spin–orbit coupling takes the ground state's density of states at the Fermi level from 0.54 to 0.83 per eV per atom. So large a change may come from a sharp peak, and is then unreliable."]}, "run_times": {"this_property": ["r²SCAN single point with electric field gradients (8 atoms, 2,352 k-points): 65 s on 4 vCPUs (Intel Xeon).", "r²SCAN single point with electric field gradients on a coarser k-mesh as a check (8 atoms, 1,300 k-points): 33 s on 4 vCPUs (Intel Xeon).", "Together these used 6.5 vCPU-minutes."]}}